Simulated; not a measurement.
{"formula": "GeW6O18", "space_group": "Amm2", "property": "magnetic ground state among collinear orders", "method": {"name": "r²SCAN+U (U = 3 eV on W)", "program": "dft", "known_error": "On oxides and halides with a U in our tests, it told rightly whether a magnet has a net moment or is an antiferromagnet in 158 of 184, missed measured ordered moments by 0.3 μB on average, and gave an order to 10 of 11 that really have none. Its competing phases and elements may have used any of our builds. Put on one zero, their energies agreed within 0.13 meV per atom in nine of ten, but about one magnetic run in fifty ended in another state."}, "notes": ["The moments are spins alone, and a site's is that within a sphere whose radius is about 0.4 of its atom's shortest bond. That holds only a third to three quarters of a 4d or 5d ion's spin.", "A label such as W1 counts that element's sites, in the structure's order.", "The values with spin–orbit coupling rest on a further run, with no atom moved and the spins started along c. All the others leave it out.", "The magnetic orders were compared without spin–orbit coupling, which is strong on W, and can change which is lowest."], "caution": "Some of these results are doubtful; see the notes after them.", "structure": {"cell": {"a": 22.632, "b": 12.887, "c": 7.513}, "sites": [["Ge", "2a", 0, 0, 0.0026], ["Ge", "4c", 0.1482, 0, 0.2093], ["W", "2a", 0, 0, 0.6002], ["W", "2b", 0.5, 0, 0.5724], ["W", "4c", 0.1674, 0, 0.6042], ["W", "4c", 0.3341, 0, 0.6301], ["W", "4d", 0, 0.241, 0.3445], ["W", "4e", 0.5, 0.2667, 0.3716], ["W", "8f", 0.1675, 0.2401, 0.8614], ["W", "8f", 0.3342, 0.2337, 0.3323], ["O", "4c", 0.0851, 0, 0.6074], ["O", "4c", 0.2501, 0, 0.5924], ["O", "4c", 0.4169, 0, 0.607], ["O", "4d", 0, 0.0972, 0.8226], ["O", "4d", 0, 0.1064, 0.4113], ["O", "4d", 0, 0.2216, 0.1022], ["O", "4e", 0.5, 0.1083, 0.4224], ["O", "4e", 0.5, 0.1043, 0.7825], ["O", "4e", 0.5, 0.2118, 0.1057], ["O", "8f", 0.0839, 0.2522, 0.3508], ["O", "8f", 0.1639, 0.0971, 0.3834], ["O", "8f", 0.1693, 0.1059, 0.7926], ["O", "8f", 0.1669, 0.2211, 0.1021], ["O", "8f", 0.2502, 0.2439, 0.3536], ["O", "8f", 0.3351, 0.1041, 0.4211], ["O", "8f", 0.3314, 0.1087, 0.7806], ["O", "8f", 0.3334, 0.2121, 0.0972], ["O", "8f", 0.4168, 0.2489, 0.8504]], "relaxed_in": "r²SCAN+U (U = 3 eV on W)", "starting_structure": "a calculated one from the Materials Project"}, "values": {"magnetic_order": "antiferromagnetic", "kind_of_order_is_decided_in_this_method": true, "net_moment_μB_per_formula_unit": 0.0, "site_moments_μB": {"W1": [0.78, -0.78], "W3": [0.51, -0.51], "W5": [0.07, -0.07], "W7": [0.03, -0.03], "O1": [0.12, -0.12], "O2": [0.04, -0.04], "O5": [0.06, -0.06], "O12": [0.03, -0.03]}, "with_spin_orbit": {"sizes_of_spin_moments_μB": {"W": {"from": 0.0, "to": 0.74}}}, "without_it_on_the_same_k_points": {"sizes_of_spin_moments_μB": {"W": {"from": 0.0, "to": 0.77}}}, "list_of_orders": [{"order": "parallel spins", "energy_meV_per_magnetic_atom": 0}, {"order": "spins opposed in none of the W1–W3 pairs at 3.81 Å, none of the W1–W1 pairs at 7.44 Å and all of the W3–W3 pairs at 15.05 Å", "energy_meV_per_magnetic_atom": 2.0}, {"order": "spins opposed in none of the W1–W3 pairs at 3.81 Å, half of the W1–W1 pairs at 7.44 Å and none of the W3–W3 pairs at 15.05 Å", "energy_meV_per_magnetic_atom": 4.9}, {"order": "the ground state's order (spins opposed in none of the W1–W3 pairs at 3.81 Å, all of the W1–W1 pairs at 7.44 Å and none of the W3–W3 pairs at 15.05 Å)", "energy_meV_per_magnetic_atom": 10.3}, {"order": "spins opposed in all of the W1–W3 pairs at 3.81 Å, none of the W1–W1 pairs at 7.44 Å and none of the W3–W3 pairs at 15.05 Å (0.4 μB on W)", "energy_meV_per_magnetic_atom": 51}]}, "ground_state": {"method": "r²SCAN+U", "program": "dft", "energy_above_hull_meV_per_atom": 48}, "notes_on_the_results": {"notes": ["By their coarse meshes of k-points, the list's energies can be several meV off.", "The crystal's relaxation moved far from the starting structure.", "Spins are parallel out to 3.79 Å, and opposed in all of the W1–W1 pairs at 7.46 Å and in all of the W3–W3 pairs at 7.46 Å. The spins form alternating (010) layers, 6.4 Å apart. The pairs that O bridges at over 140° are W–O–W at 3.79 Å (178°), all parallel.", "This is the lowest state found from 17 collinear starts. The list's distances and energies, per magnetic atom, are from rougher runs with fewer k-points, on the structure relaxed from parallel spins. With the two compared states relaxed and with the full k-points, this state lies 14.9 meV per magnetic atom below parallel spins. The list leaves out further states, from +11.7 up. The atoms that count as magnetic here are 1/6 of the W.", "This order ends lower than in the list, after a relaxation that shifts atoms by up to 0.07 Å.", "The electrons with a U may settle in several states, and this is the lowest that a search found in this cell.", "The ground state's Fermi level lies about 0.6 eV above a gap of about 0.5 eV, with 6 electrons between them for every 150 atoms.", "The crystal comes out as a metal with its U, which suits insulators: a U favours moments, and an order of charges or orbitals that would open a gap can be missed."]}}